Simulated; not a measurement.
{"series": "The resistivity of foreign atoms on the Al site of OsAl", "what_changes": "the foreign element", "about": "These values are gathered from the members' own records, and the series may have further members that aren't given here. A pair of members is compared in the methods that have both. The methods disagree on it if two put it in opposite orders, each by more than any stated margin, and it's otherwise too close to tell if one is within that margin. Signs are counted likewise. A percentage is null where the mean size is within the margin. Agreement between methods doesn't show that they're right.", "quantities": [{"quantity": "the added resistivity in the dilute limit, in µΩ·cm per at.%, as a mean over directions", "methods_and_checks": ["The cold residual resistivity of a lone relaxed defect, by plane-wave PAW DFT, with no spin–orbit coupling. This method passed its lab check on elemental metals. The main method differed from the measured residual resistivities of 67 solutes and vacancies, in 12 elemental metals, by 30% on average, where our limit for passing is 35%. The 6 vacancies were off by a factor of 1.6 on average (5 too high), and the 12 solutes in cobalt by a factor of 1.6 on average (11 too low). The worst was a magnetic solute, too low by a factor of 4.9 in r²SCAN, but within a quarter in three other functionals. The main method differed from 6 less certain values, among them Ru's only two, by a factor of 2.3 on average. We found no measurement for Rh, Ir or a compound."], "members": [{"member": "C bound to a vacancy on the Al site", "note": "The small cell's value is 17% higher, so the large one's may not have converged. Spin–orbit coupling, which these values lack, raises the small cell's by 21%.", "r²SCAN": 5.14, "PBEsol": 4.7, "RPBE": 4.94, "LAK": 5.74}, {"member": "N bound to a vacancy on the Al site", "note": "The small cell's value is 16% higher, so the large one's may not have converged. Spin–orbit coupling, which these values lack, raises the small cell's by 25%. In r²SCAN it's only metastable, since the same atoms are 0.88 eV lower as a pair: N near the Al site, with its atom gone and one or more others displaced.", "r²SCAN": 5.84, "PBEsol": 5.45, "RPBE": 5.68, "LAK": 6.4}, {"member": "Cl", "note": "Spin–orbit coupling, which these values lack, raises the small cell's by 29%. In r²SCAN it's only metastable, since the same atoms are 0.63 eV lower as a pair: Cl at a vacancy of Os, near Os on the Al site.", "r²SCAN": 2.65, "PBEsol": 2.45, "RPBE": 2.6, "LAK": 2.93}], "agreement": {"margin": 0.1, "all methods": {"on_each_member's_sign": {"agree": 3, "disagree": 0}, "on_each_pair's_order": {"agree": 3, "disagree": 0}}, "PBEsol against r²SCAN": {"on_each_member's_sign": {"agree": 3, "disagree": 0}, "on_each_pair's_order": {"agree": 3, "disagree": 0}, "mean_difference": -0.343, "mean_absolute_difference_as_percent_of_the_mean_size": 7.6, "mean_absolute_difference_in_changes_between_members_as_percent_of_their_mean_size": 7.5}, "RPBE against r²SCAN": {"on_each_member's_sign": {"agree": 3, "disagree": 0}, "on_each_pair's_order": {"agree": 3, "disagree": 0}, "mean_difference": -0.137, "mean_absolute_difference_as_percent_of_the_mean_size": 3.0, "mean_absolute_difference_in_changes_between_members_as_percent_of_their_mean_size": 4.7}, "LAK against r²SCAN": {"on_each_member's_sign": {"agree": 3, "disagree": 0}, "on_each_pair's_order": {"agree": 3, "disagree": 0}, "mean_difference": 0.48, "mean_absolute_difference_as_percent_of_the_mean_size": 10.6, "mean_absolute_difference_in_changes_between_members_as_percent_of_their_mean_size": 10.0}}}]}